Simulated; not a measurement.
{"formula": "Ga4TiO8", "space_group": "C2/m", "property": "point defect", "of": {"defect": "Ni on Ga's site", "site": ["Ga", "4i", 0.2402, 0, 0.6362]}, "method": {"name": "HSE06 supercell at one k-point, with the atoms held where r²SCAN left them after a search in PBEsol, and corrected for its size", "program": "VASP 6.6.1, with our DFT code for the band gap and the permittivities, and pydefect 0.10.1 for the correction", "known_error": "Twelve levels of V to Ni in five semiconductors, none an oxide or halide, lay 0.2 eV too near the valence band on average and up to 0.75."}, "notes": ["Only the nearest neighbours are listed, so longer bonds may be left out.", "The remaining notes are on the crystal's structure and ground state.", "The gap in r²SCAN is typically 20 to 30% too narrow, by our tests."], "caution": "Some of these results are doubtful; see the notes after them.", "values": {"host_band_gap_eV": 4.26, "stable_charges": null, "transition_levels": [{"charges": "+2/+1", "above_valence_band_eV": null, "below_conduction_band_eV": null}, {"charges": "+1/0", "above_valence_band_eV": 1.14, "below_conduction_band_eV": 3.12}, {"charges": "0/-1", "above_valence_band_eV": 1.53, "below_conduction_band_eV": 2.73}, {"charges": "-1/-2", "above_valence_band_eV": 4.13, "below_conduction_band_eV": 0.14}]}, "structure": {"cell": {"a": 12.234, "b": 3.023, "c": 9.495, "beta": 124.29}, "sites": [["Ga", "4i", 0.2402, 0, 0.6362], ["Ga", "4i", 0.4642, 0, 0.2877], ["Ti", "2a", 0, 0, 0], ["O", "4i", 0.1076, 0, 0.6891], ["O", "4i", 0.1657, 0, 0.2202], ["O", "4i", 0.3547, 0, 0.5406], ["O", "4i", 0.4428, 0, 0.0794]], "relaxed_in": "r²SCAN", "starting_structure": "a calculated one from the Materials Project"}, "ground_state": {"method": "r²SCAN", "program": "our DFT code", "energy_above_hull_meV_per_atom": 5, "magnetic_order": "none"}, "notes_on_the_results": {"notes": ["Charges from +3 to −3 were calculated, in a supercell of 65 atoms whose images lie 9.5 Å apart. There, at one mean-value k-point, away from Γ, VASP relaxed 35 defect structures with PBEsol, and then, with r²SCAN, the best at each charge that the defect held. A relaxation stops, often at its first step in the second functional, once it is predicted to gain under 4 meV more in the first or 8 meV in the second, and that gain is counted. One that runs out of steps may have up to 50 meV left. The size correction (after Kumagai and Oba) uses a static permittivity of 10 to 79 by axis. Of two sites it is on the one that is lowest at a charge of −1, by 0.39 eV in PBEsol. Its other charges were started only there, and on another site its levels may differ.", "VASP then ran HSE06 on seven of the defect's structures and on the perfect cell, with the atoms held. Those are the states that were stable in r²SCAN or might become so, with any other spin that lay lowest in PBEsol but that neither of the two could hold, and the hybrid hasn't tested any other charge. The valence-band top is the perfect cell's highest level, moved by r²SCAN's step from its k-point to the true top, and the gap of 4.3 eV is HSE06's by our DFT code.", "The study in r²SCAN has these doubts. At a charge of +2, but for the move of the valence-band top to HSE06's, holes are bound hardly more deeply than in the perfect crystal, if at all, and may lie on the host. So that charge isn't counted. Whether a charge more positive than +1 is stable isn't known, since that turns on an energy that this method can't give. The hybrid ran only on its structures, so a level beside a charge of +2 isn't settled here either.", "As the Fermi level rises through the gap, the defect's charge seems to go from +2 to +1, then 0, then −1, then −2. (+2/+1) isn't settled, and came out 0.18 eV above the valence-band top and 4.08 eV below the conduction-band bottom. (+1/0) lies 1.14 eV above the valence-band top and 3.12 eV below the conduction-band bottom. (0/−1) lies 1.53 eV above the valence-band top and 2.73 eV below the conduction-band bottom. (−1/−2) lies 4.13 eV above the valence-band top and 0.14 eV below the conduction-band bottom.", "Counting from the valence-band top, the study from r²SCAN's energies, in the same gap, has (+2/+1) at 0.02 eV; (+1/0) at 1.71 eV; (0/−1) at 2.04 eV. Not all of that study's levels are settled.", "At a charge of −1, with two unpaired electrons and 87% of the atoms' spin on one Ni, it has 6 O at 2.00 to 2.10 Å, where Ga had 6 O at 1.92 to 2.06 Å. At a charge of −2, with one unpaired electron and 58% of the atoms' spin on one Ni, it has 6 O at 2.00 to 2.10 Å, where Ga had 6 O at 1.92 to 2.06 Å. At a charge of 0, with one unpaired electron and 79% of the atoms' spin on one Ni, it has 6 O at 1.87 to 2.07 Å, where Ga had 6 O at 1.92 to 2.06 Å. At a charge of +1, it has 6 O at 1.86 to 1.95 Å, where Ga had 6 O at 1.92 to 2.06 Å. At a charge of +2, with three unpaired electrons and 79% of the atoms' spin on one Ni and two O, it has 6 O at 1.82 to 2.06 Å, where Ga had 6 O at 1.92 to 2.06 Å.", "In HSE06 some of the charge is in a band at a charge of +3, so that state is left out.", "At a charge of +2, HSE06 leaves a force of 1.1 eV/Å, net of any in the perfect cell, on an atom, so that state might gain up to some tenths of an eV by relaxing.", "Where Ni has a partly filled d or f shell, its levels are less sure, since its structures and spins come from semilocal functionals, and a hybrid too can misplace such a shell. That near the valence-band top, and at so high a charge, (+2/+1) may not lie in the gap at all, given the error of the correction for the cell's size. That near the conduction-band bottom, and at so high a charge, (−1/−2) may not lie in the gap at all, given the error of the correction for the cell's size.", "These further numbers aren't settled. A state at a charge of −3 isn't counted, since a carrier is held only weakly or loosely, and a distortion that wasn't calculated might trap it. If it is counted, then by HSE06's own states, at +3, +2, +1, 0, −1, −2 and −3, (−2/−3) lies 0.03 eV below the conduction-band bottom.", "In the study in r²SCAN, the last electron at a charge of −2 is bound hardly more deeply, if at all, than one that traps itself in the perfect crystal, which gains 0.54 eV with its self-interaction avoided. So it may belong or pass to the host, and that charge may not be stable. In such a compound of Ti, HSE06's gap may be too wide as well as too narrow, and the levels' depths err with it."]}, "run_times": {"this_property": ["Our DFT code, r²SCAN single point (13 atoms, 81 k-points): 9 s on 4 vCPUs (AMD EPYC).", "Our DFT code, HSE06 single point with band energies (13 atoms, 81 k-points, bands at 1 k-point): 51 s on 16 vCPUs (AMD EPYC).", "Our DFT code, r²SCAN single point with band energies (13 atoms, 135 k-points, bands at 4 k-points): 10 s on 4 vCPUs (AMD EPYC).", "Our DFT code, r²SCAN DFPT Γ-point phonons, permittivity and Born charges with their ground state (13 atoms, 81 k-points, further k-points of its own for the field's response): 31 s on 16 vCPUs (AMD EPYC).", "Our DFT code, r²SCAN DFPT Γ-point phonons with their ground state (13 atoms, 240 k-points): 30 s on 16 vCPUs (AMD EPYC).", "pydefect, finite-size charge corrections, 47 runs: 2 to 4 s each on 4 vCPUs (AMD EPYC), summing to 2.2 min.", "Its runs, timed or not, include those on the perfect crystal, and the semilocal search for the defect's structures."]}}